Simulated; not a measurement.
{"formula": "Ba8AgN2", "space_group": "C2/m", "property": "Bader charges", "method": {"name": "r²SCAN+rVV10, with Bader's analysis of the density", "program": "our DFT code", "known_error": "In our tests on over 100 crystals, our DFT code's and VASP's mean charges of an element differed by 0.01 e in the median, and by about 0.3 e at most, in perchlorates, where our DFT code's match a calculation with all the electrons."}, "notes": ["Sites are numbered by element in the order of the structure's list, and are given only where an element's atoms differ by 0.05 e or more.", "A Bader charge is not an oxidation state: in a salt it's usually smaller, and in an alloy it also counts how the atoms share the space.", "Our own script averages the atoms' charges, and gives any maximum of the density on a bond between two like atoms of a non-metal or metalloid to those atoms.", "The remaining notes are on the crystal's structure and ground state.", "r²SCAN+rVV10 can give a metal moments that are too large, or that the real one lacks, and can choose the wrong order."], "caution": "Some of these results are doubtful; see the notes after them.", "values": {"mean_charges_e": null}, "structure": {"cell": {"a": 14.5, "b": 10.766, "c": 7.378, "beta": 91.26}, "sites": [["Ba", "4i", 0.18, 0, 0.306], ["Ba", "4i", 0.3609, 0, 0.7458], ["Ba", "8j", 0.1191, 0.1921, 0.7493], ["Ag", "2a", 0, 0, 0], ["N", "4i", 0.1979, 0, 0.6427]], "relaxed_in": "r²SCAN+rVV10", "starting_structure": "a calculated one from the Alexandria database"}, "ground_state": {"method": "r²SCAN+rVV10", "program": "our DFT code", "energy_above_hull_meV_per_atom": 56, "magnetic_order": "ferromagnetic", "kind_of_order_is_decided_in_this_method": false}, "notes_on_the_results": {"notes": ["A run for this analysis departs from the ground state's: a moment differs by 1.23 μB. So one of the two isn't converged, or they are in different states. For that reason its figures, which follow, don't count as the crystal's values.", "Bader charges, in e, as each element's mean: Ba +0.64, Ag −1.39 and N −1.88.", "Where an element's atoms differ, their charges by site are: Ba1 +0.56, Ba2 +0.63 and Ba3 +0.70.", "The atoms' regions have mean volumes, in Å³, of: Ba 59.1, Ag 52.5 and N 25.3.", "The remaining notes are on the crystal's structure and ground state.", "The crystal's relaxation moved far from the starting structure.", "The magnetic order is undecided, since no order with opposed spins was tried."]}, "run_times": {"this_property": ["Our DFT code, r²SCAN+rVV10 single point with Bader charges (11 atoms, 180 k-points, spin-polarised): 12 min on 16 vCPUs (AMD EPYC)."]}}